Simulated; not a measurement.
{"formula": "C13H9AuCl3N", "space_group": "P-1", "property": "refractive index and optical absorption", "method": {"name": "r²SCAN+rVV10 by independent particles, moved to HSE06's gap, without excitons, local fields, phonons or spin–orbit coupling", "program": "dft", "known_error": "In our tests on three crystals of molecules or rare-gas atoms the refractive index was 6 to 9% too high, partly because their relaxed cells are denser than the measured ones."}, "notes": ["Local fields, which are strong in a molecule or a molecular ion, would lower the index most along its bonds, and can halve the birefringence. If p, d or f levels of Au form a band edge, spin–orbit coupling mixes them, which can brighten a weak or forbidden transition, though not one that parity forbids, and can shrink the spread between polarisations.", "The onsets rest on HSE06's gap, which is too narrow in such crystals, and leave out excitons, which lower a real edge and so take back much of that error, or reverse it. In our two tests, that gap lay 0.3 and 0.4 eV above the measured edge of absorption.", "Coordinates of k are in the reciprocal axes of the conventional cell."], "caution": "Some of these results are doubtful; see the notes after them.", "values": {"refractive_index_at_long_wavelengths": 2.05, "electronic_permittivity": 4.18, "refractive_index_at_589_nm": 2.21, "refractive_index_at_589_nm_by_polarisation": {"at 39° from a": 1.95, "at 26° from c": 2.23, "at 51° from a": 2.43}, "birefringence_at_long_wavelengths": 0.41, "birefringence_at_589_nm": 0.487, "abbe_number": null, "onset_of_direct_absorption_at_1_per_μm_eV": 2.87, "onset_above_band_gap_eV": 0.8, "onset_of_direct_absorption_at_10_per_μm_eV": 2.94, "direct_absorption_at_589_nm_per_μm": 0, "efficiency_of_an_ideal_solar_cell_0.5_μm_thick_by_direct_absorption_percent": 8.4}, "structure": {"cell": {"a": 7.557, "b": 9.228, "c": 10.576, "alpha": 68.83, "beta": 81.9, "gamma": 69.59}, "sites": [["N", "2i", 0.2161, 0.0624, 0.1819], ["H", "2i", 0.0461, 0.641, 0.8928], ["H", "2i", 0.1051, 0.6251, 0.2946], ["H", "2i", 0.14, 0.1018, 0.748], ["H", "2i", 0.1956, 0.5011, 0.1142], ["H", "2i", 0.298, 0.5346, 0.7024], ["H", "2i", 0.3587, 0.8588, 0.9047], ["H", "2i", 0.3904, 0.8823, 0.418], ["H", "2i", 0.382, 0.3931, 0.5325], ["H", "2i", 0.4347, 0.3882, 0.9332], ["Au", "2i", 0.134, 0.1768, 0.3261], ["C", "2i", 0.0041, 0.6987, 0.9699], ["C", "2i", 0.0367, 0.6912, 0.1975], ["C", "2i", 0.0873, 0.6203, 0.0943], ["C", "2i", 0.0984, 0.1584, 0.826], ["C", "2i", 0.134, 0.1445, 0.0587], ["C", "2i", 0.1858, 0.0715, 0.9542], ["C", "2i", 0.3186, 0.9155, 0.9828], ["C", "2i", 0.345, 0.9098, 0.2115], ["C", "2i", 0.3988, 0.8315, 0.1102], ["C", "2i", 0.3956, 0.4103, 0.7295], ["C", "2i", 0.4276, 0.825, 0.3406], ["C", "2i", 0.4458, 0.3305, 0.6316], ["C", "2i", 0.4708, 0.3303, 0.8559], ["Cl", "2i", 0.0343, 0.3195, 0.4737], ["Cl", "2i", 0.1506, 0.8688, 0.65], ["Cl", "2i", 0.417, 0.2271, 0.2972]], "relaxed_in": "r²SCAN+rVV10", "starting_structure": "a measured one from the Crystallography Open Database"}, "ground_state": {"method": "r²SCAN+rVV10", "program": "dft", "energy_above_hull_meV_per_atom": 206, "magnetic_order": "none"}, "notes_on_the_results": {"notes": ["Every transition is moved up by 0.68 eV, which makes the least direct gap 2.14 eV, as in HSE06. The band gap in HSE06 is 2.07 eV, and without phonons nothing is absorbed between the two.", "The transition across r²SCAN+rVV10's least direct gap, at the zone-boundary point k = (0, 0.5, 0.5), is forbidden or nearly so: its Kane energy 2|p|²/m is under 0.01 eV. The first transition at that point whose mean Kane energy is 1 eV or more lies 1.66 eV higher.", "Direct absorption that is under 1 per μm, but can still matter in a thick piece, begins at the least direct gap of 2.14 eV.", "Some polarisation reaches 1 per μm at 2.35 eV, but from 2.46 to 2.85 eV none does, and only at 2.92 eV do they all. The first polarisation lies at 41° from a and the last at 29° from b, 37° apart. In between, the strongest absorption falls back to 0.25 per μm, at 2.82 eV.", "Up to 9 eV, the mean ε₂, smoothed by 0.1 eV, has 6 peaks, of which the lowest in energy and the most prominent are 2.8 at 3.1 eV, 6.1 at 3.9 eV, 9.5 at 4.8 eV and 2.7 at 5.5 eV.", "The mean index rises by 0.1675 from 656 to 486 nm, for an Abbe number of 7.3, which doesn't count, since the crystal absorbs at or near those wavelengths.", "Sunlight (AM1.5G) offers 13.0 mA/cm² above the band gap of 2.07 eV, of which a film 500 nm thick on a mirror, with no reflection at its front, absorbs 5.2 by direct transitions. With only the radiative loss of a perfect absorber with that gap, a film's efficiency would be 8.4%.", "Spin–orbit coupling, which is left out, widens the least direct gap by 0.07 eV, and may move the onsets by as much.", "A weaker band lies below the main absorption, and the onset at 1 per μm may be either's.", "The remaining notes are on the crystal's structure and ground state.", "Its volume ends 6% smaller than in the measured structure from which it began. The calculation leaves out thermal and zero-point expansion.", "In our tests on crystals of molecules, so narrow a gap in r²SCAN+rVV10 was typically 25 to 40% narrower than HSE06's."]}, "run_times": {"this_property": ["HSE06 single point with band energies (54 atoms, 18 k-points, bands at 7 k-points): 39 s on 32 vCPUs (Intel Xeon).", "r²SCAN+rVV10 single point with independent-particle optics (54 atoms, 36 k-points, 251 bands, k·p interpolation between the k-points): 1.9 min on 16 vCPUs (Intel Xeon).", "r²SCAN+rVV10 single point with independent-particle optics (54 atoms, 36 k-points, 1 k-point for the optics, 67 empty bands): 46 s on 16 vCPUs (Intel Xeon).", "Together these used 64 vCPU-minutes."]}}